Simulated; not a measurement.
{"formula": "SrCu2O4", "space_group": "I4_1/a", "property": "Seebeck coefficient against doping and temperature", "of": {"carriers": "electrons"}, "method": {"name": "Boltzmann equation at a constant relaxation time, on HSE06's bands with spin–orbit coupling, as our own script fitted them to its levels and r²SCAN's", "program": "The DFT code and BoltzTraP2 26.3.1"}, "notes": ["BoltzTraP2 interpolated the bands from 178 k-points that symmetry leaves distinct, and misses further points near the edges by about 2 meV.", "Each mass is that of one parabolic band with as many electrons and the same conductivity or Seebeck coefficient.", "The values without an axis are for grains of all orientations side by side.", "While one sign of carrier conducts, the coefficient depends on how the relaxation time changes with energy, and not on its length. The second set of values has scattering in proportion to the density of states, which in doped crystals missed measurements by more, nearly always falling short, and sometimes had the wrong sign.", "Doping only moves the Fermi level in the static crystal's bands, which is crude at 10²¹ per cm³. Phonon drag and polarons are left out, and whether the crystal can be so doped or so heated isn't calculated.", "The remaining notes are on the crystal's structure and ground state.", "In our tests on oxides and fluorides of Cu or Ag that is beyond divalent, the gap in r²SCAN was typically 45 to 65% narrower than HSE06's, which may itself be too wide."], "caution": "Some of these results are doubtful; see the notes after them.", "values": {"net_doping_per_cm3": [1e+18, 1e+19, 1e+20, 1e+21], "seebeck_coefficient_microvolt_per_K": {"300 K": [-641, -443, -251, -91], "600 K": [-729, -531, -334, -148], "900 K": [-776, -578, -380, -188]}, "seebeck_coefficient_with_scattering_by_density_of_states_microvolt_per_K": {"300 K": [-582, -385, -196, -50], "600 K": [-672, -474, -278, -97], "900 K": [-726, -528, -331, -143]}, "seebeck_coefficient_by_axis_microvolt_per_K": {"a": {"300 K": [-635, -438, -245, -85], "600 K": [-720, -522, -325, -138], "900 K": [-764, -566, -368, -175]}, "c": {"300 K": [-654, -456, -263, -101], "600 K": [-748, -549, -352, -167], "900 K": [-796, -598, -400, -208]}}, "conductivity_over_relaxation_time_1e18_per_ohm_m_s": {"300 K": [0.0084, 0.084, 0.83, 7.5], "600 K": [0.0071, 0.071, 0.7, 6.2], "900 K": [0.0057, 0.057, 0.56, 5.1]}, "conductivity_over_relaxation_time_by_axis_1e18_per_ohm_m_s": {"a": {"300 K": [0.009, 0.089, 0.87, 7.5], "600 K": [0.0071, 0.071, 0.7, 6.0], "900 K": [0.0054, 0.054, 0.54, 4.7]}, "c": {"300 K": [0.0074, 0.074, 0.74, 7.5], "600 K": [0.007, 0.07, 0.7, 6.7], "900 K": [0.0062, 0.062, 0.61, 5.8]}}, "fermi_level_above_the_conduction_band_bottom_eV": {"300 K": [-0.13, -0.07, 0.0, 0.1], "600 K": [-0.32, -0.2, -0.08, 0.07], "900 K": [-0.53, -0.35, -0.17, 0.03]}, "conductivity_mass_in_electron_masses": {"300 K": [3.3, 3.3, 3.4, 3.8], "600 K": [4.0, 4.0, 4.0, 4.5], "900 K": [5.0, 5.0, 5.0, 5.6]}, "seebeck_mass_in_electron_masses": {"300 K": [3.1, 3.1, 3.2, 3.2], "600 K": [3.1, 3.1, 3.1, 3.0], "900 K": [3.0, 3.0, 3.0, 2.9]}, "highest_power_factor_over_relaxation_time_1e10_W_per_m_K2_s": {"300 K": 7.0, "600 K": 14, "900 K": 18}, "doping_at_that_power_factor_per_cm3": {"300 K": 4e+20, "600 K": 8e+20, "900 K": 1e+21}, "seebeck_coefficient_at_that_power_factor_microvolt_per_K": {"300 K": -140, "600 K": -168, "900 K": -188}, "gap_of_these_bands_eV": 2.3}, "structure": {"origin_choice": 2, "cell": {"a": 5.954, "c": 9.464}, "sites": [["Sr", "4a", 0, 0.25, 0.125], ["Cu", "8d", 0, 0, 0.5], ["O", "16f", 0.1426, 0.0103, 0.3283]], "relaxed_in": "r²SCAN", "starting_structure": "a calculated one, made by putting other elements into a structure from the Materials Project or the Crystallography Open Database and relaxing it with the learned potential PET-OMat"}, "ground_state": {"method": "r²SCAN", "program": "dft", "energy_above_hull_meV_per_atom": 0, "magnetic_order": "none"}, "notes_on_the_results": {"notes": ["The bands are r²SCAN's, corrected by a fit to HSE06's own levels at 60 k-points. Near the edges the fit misses a point that is left out of it by about 25 meV, on average.", "The bands have a gap of 2.30 eV, against a gap of 1.03 eV in r²SCAN with spin–orbit coupling.", "Within 0.3 eV of their bottom, the conduction bands have minima at Γ (one valley). Near the valence band's top the fit misses one of HSE06's own levels by 88 meV.", "The highest power factor is sought among the dopings of 10¹⁷ to 10²¹ per cm³ that give the coefficient the carriers' own sign, and leave the Fermi level within 0.5 eV of the gap. At 900 K it is still rising at one of those limits."], "on_the_method": {"known_error": "In our only tests with gaps over 1 eV in r²SCAN, on three oxides and TiCoSb, whose gaps reach 2.2 eV, it fell short of all 14 measured coefficients, typically by a third."}}, "run_times": {"this_property": ["r²SCAN+SOC single point with band energies, 5 runs (14 atoms, 4×4×4 k-mesh): from 10 s (bands at 6 k-points) to 40 s (bands at 83 k-points) on 16 vCPUs (AMD EPYC), summing to 1.9 min.", "Gaussian-process model of a hybrid's correction to the bands, 5 runs: 2 to 3 s each on 4 vCPUs, summing to 11 s.", "HSE06+SOC single point with band energies, 4 runs (14 atoms, 3×3×3 k-mesh, light settings): from 1.9 min (bands at 12 k-points) to 2.3 min (bands at 18 k-points) on 16 vCPUs (AMD EPYC), summing to 8.4 min.", "BoltzTraP2, band interpolation and Boltzmann transport (14 atoms, 14 bands, 178 irreducible k-points): 10 s on 4 vCPUs (AMD EPYC).", "BoltzTraP2, band interpolation and search for valleys (14 atoms, 14 bands, 178 irreducible k-points): 4 s on 4 vCPUs (AMD EPYC).", "Together these used 2.8 vCPU-hours."]}}